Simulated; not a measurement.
{"step": "CH2C* → CH2* + C*", "face": "NbSi₂(10-12)", "about": "Part of a network of reactions for the thermal atomic layer deposition of NbSi2 on itself. The slab was cut from the crystal at rev-vdW-DF2's lattice (a = 4.810, c = 6.607 Å), and is 7.6 Å thick, with its lowest 52% of atoms held and Si outermost. In rev-vdW-DF2 it had the lowest surface energy, by only 1 to 3%, of 24 endings of 6 low-index faces that aren't polar, each in its smallest cell, at chemical potentials midway between those of the film's equilibria with its two neighbouring solids. In rev-vdW-DF2's tests of this slab with Cl, CO and an adatom, a finer k-mesh than the energies' moved an energy of adsorption by up to 0.006 eV (0.5%), a wider cell (where the site was the same) by 0.01 eV (1.0%), and more held layers by 0.03 eV (2.5%), where the percentages are of those energies' mean size.", "method": "Plane-wave PAW DFT in our DFT code. rev-vdW-DF2 made the structures and vibrations, from starts that learned potentials proposed, and r²SCAN+rVV10, optB88-vdW and RPBE are single points on those structures. optB88-vdW is close kin to rev-vdW-DF2, so their agreement shows little, and RPBE has no dispersion, so it binds large fragments too weakly. A star marks what is adsorbed. Each fragment is alone in its cell on a clean face, where a film that grows is crowded and rough. Energies are electronic, with no zero-point energy unless they say so. The slab is Nb27Si60, with its lowest 45 atoms held, in a cell of 1.53 nm² by 22.5 Å, with a dipole correction. Its k-mesh is 2×2 shifted for structures and 3×3 shifted for energies, which are extrapolated from a Gaussian smearing of 0.2 eV. Each energy had a search for lower electronic states. rev-vdW-DF2's also tested for a magnet, and the other methods have spin only where it found one. Wavenumbers are with the slab held still, so by the reduced mass the stretch of a bond to one of its atoms is too low, by up to about half where that atom is much the lighter. Reactants and products are each at their lowest found, and apart, from runs that aren't among those timed here. Atoms count as bonded within 1.22 times the sum of their covalent radii plus 0.1 Å, and hollows of different stacking aren't told apart.", "search": "The learned potential PET-MAD began 18 scans and 40 guesses with the bonds half made, and refined the lowest, which it also tried at 24 other places. Another learned potential climbed from 32 copies of the lowest tops. DFT tried 2 of the lowest paths, and a lower one may exist. Moves between sites and conformers are taken to be faster than the step. One calculator jumped between all these structures, which is the likely cause of any warning on its trajectory's energy.", "known_errors": ["Against 15 barriers of small molecules on Ru, Rh, Ir and NiAl, derived from measurements (three are those of functionals that match molecular beams, one of them RPBE), the mean absolute error was 0.41 eV (46% of the mean size) in rev-vdW-DF2, 0.50 (55%) in r²SCAN+rVV10, 0.35 (39%) in optB88-vdW and 0.16 (18%) in RPBE. On average rev-vdW-DF2 put the 7 from the gas 0.56 eV (77%) too low, the 5 splittings on the surface 0.29 eV (31%) too low and the 3 recombinations 0.28 eV (22%) too high. In rev-vdW-DF2, 29 differences between them of over 0.2 eV (0.87 on average) were 58% off, and 86% had the right sign. So rev-vdW-DF2 missed our pass mark (0.2 eV and 25%, with differences under 50% off and 85% right in sign). RPBE met it. Trends between faces are barely tested. No measured case had a halogen, a precursor or a large ligand, or was on Mo or a silicide.", "A random 162 steps were searched again on PET-MAD alone, about three times as hard and from another seed. In rev-vdW-DF2 its top was over 0.1 eV lower (about 14% of a typical barrier) in 24, and that much higher in 11. Only 10 of the lower ones were converged saddles that lead to the products, and those were at most 0.5 eV lower.", "As a test of the program alone, VASP made r²SCAN+rVV10 single points on the same structures for 1099 steps of smaller fragments without spin. Its barriers differed from our DFT code's by a mean 0.004 eV (0.6% of their mean size), and by at most 0.03."], "outcome": "The top is a saddle that was converged on DFT's forces, with a negative curvature along its mode. DFT relaxations from its two sides gave the structures before and after it. Those could stop at 0.05 eV/Å, so either may be a shelf and no true minimum.", "top_above_the_reactants_eV": {"rev-vdW-DF2": 1.19, "r²SCAN+rVV10": 1.24, "optB88-vdW": 1.14, "RPBE": 1.23, "range": "0.10 eV, 8% of their mean size (0.10 eV without RPBE)"}, "reaction_energy_eV": {"rev-vdW-DF2": 0.4, "r²SCAN+rVV10": 0.36, "optB88-vdW": 0.36, "RPBE": 0.47, "range": "0.11 eV, 28% of their mean size (0.04 eV without RPBE)", "signs": "agree"}, "rates": {"about": "By transition-state theory, at kT/h over the highest in free energy of the top and the two sides, with no tunnelling, diffusion or count of equivalent paths. Where two fragments meet, a constant is per site, and is to be multiplied by both coverages. The adsorbate's atoms vibrate harmonically on a rigid slab, with imaginary modes and those under 50 cm⁻¹ raised to that, which understates the entropy of what is loosely bound.", "°C": [200, 300, 400], "forward": {"rev-vdW-DF2_zero_point_change_to_the_top_eV": -0.07, "rev-vdW-DF2_prefactor_over_the_top_at_300_°C_per_s": "5.0e+12", "log10_rate_constant_per_s": {"rev-vdW-DF2": [0.7, 2.8, 4.3], "r²SCAN+rVV10": [0.1, 2.3, 3.9], "optB88-vdW": [1.2, 3.3, 4.7], "RPBE": [0.2, 2.4, 4.0], "range": [1.1, 1.0, 0.8], "range_without_RPBE": [1.1, 1.0, 0.8]}}, "backward": {"rev-vdW-DF2_zero_point_change_to_the_top_eV": 0.01, "rev-vdW-DF2_prefactor_over_the_top_at_300_°C_per_s": "6.3e+12", "log10_rate_constant_per_s": {"rev-vdW-DF2": [4.3, 5.8, 6.8], "r²SCAN+rVV10": [3.2, 4.9, 6.1], "optB88-vdW": [4.4, 5.9, 7.0], "RPBE": [4.6, 6.1, 7.1], "range": [1.4, 1.2, 1.0], "range_without_RPBE": [1.2, 1.0, 0.9]}}}, "in_rev-vdW-DF2": {"apart": {"CH2C*": "C to 2 Nb and 1 Si; C to 1 Nb", "CH2*": "C to 1 Nb and 2 Si; H to 1 Nb", "C*": "C to 3 Nb and 3 Si"}, "along_the_path": {"before": {"eV_against_the_top_on_the_structures_mesh": -1.17, "parting_C1–C2_Å": 1.41, "bonded": "C to 2 Nb and 1 Si; C to 1 Nb"}, "top": {"eV_against_the_top_on_the_structures_mesh": 0.0, "parting_C1–C2_Å": 2.27, "bonded": "C to 2 Nb and 1 Si; C to 1 Nb and 1 Si"}, "after": {"eV_against_the_top_on_the_structures_mesh": -0.19, "parting_C1–C2_Å": 2.93, "bonded": "C to 2 Nb and 1 Si; C to 1 Nb and 1 Si"}}, "at_the_top": {"bonds_to_the_slab_Å": {"C1–Si(s)": [1.81], "C1–Nb(s)": [2.06, 2.11], "C2–Si(s)": [1.86], "C2–Nb(s)": [2.45]}, "own_bonds_Å": {"C2–H3": 1.1, "C2–H4": 1.1}, "bader_charge_e": -2.36, "bader_charges_e": {"C1": -1.53, "C2": -0.93, "H3": 0.05, "H4": 0.06}, "work_function_eV": {"clean": 4.98, "with_it": 4.83}, "d_band_centre_of_the_bonded_atoms_when_clean_eV": 0.6, "largest_move_of_a_slab_atom_Å": 0.39, "wavenumbers_cm-1": "115i 298 403 488 556 597 637 745 840 1318 2984 3062", "structure_Å": "C1 0.00 0.00 -0.04; C2 1.74 1.15 0.88; H3 2.30 0.59 1.63; H4 0.83 1.59 1.31; Nb(s) -1.25 0.90 -1.49; Nb(s) 1.73 -0.25 -1.13; Si(s) -0.84 -1.59 -0.16; Si(s) 2.59 2.29 -0.32"}}, "run_times": ["a search for a fragment's poses with the learned potential PET-MAD (91 atoms): 177 s on 16 vCPUs (AMD EPYC).", "a search for a step's saddles with the learned potential PET-MAD (91 atoms): 327 s on 16 vCPUs (AMD EPYC).", "rev-vdW-DF2 search for a saddle and its ends in our DFT code, with the learned potential PET-MAD choosing the steps (91 atoms): 480 s on 16 vCPUs (AMD EPYC).", "rev-vdW-DF2 relaxation of a slab in our DFT code (87 atoms): 33 s on 16 vCPUs (AMD EPYC).", "rev-vdW-DF2 single point on a slab in our DFT code, with a search for lower electronic states, 3 runs (87 to 91 atoms): 16 to 212 s each on 16 vCPUs (AMD EPYC).", "r²SCAN+rVV10 single point on a slab in our DFT code, with a search for lower electronic states, 2 runs (87 to 91 atoms): 126 to 244 s each on 16 vCPUs (AMD EPYC, Intel Xeon).", "optB88-vdW single point on a slab in our DFT code, with a search for lower electronic states, 2 runs (87 to 91 atoms): 36 to 38 s each on 16 vCPUs (AMD EPYC).", "RPBE single point on a slab in our DFT code, with a search for lower electronic states, 2 runs (87 to 91 atoms): 31 to 72 s each on 16 vCPUs (AMD EPYC).", "searches for saddles and their ends with a learned potential, and not DFT (91 atoms): 17 s on one shared H100.", "rev-vdW-DF2 force constants of an adsorbate by finite differences in our DFT code (91 atoms): 522 s on 16 vCPUs (Intel Xeon)."]}